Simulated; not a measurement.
{"formula": "C16H18N2", "space_group": "P-1", "property": "Bader charges", "method": {"name": "r²SCAN+rVV10, with Bader's analysis of the density", "program": "our DFT code", "known_error": "In our tests on over 100 crystals, our DFT code's and VASP's mean charges of an element differed by 0.01 e in the median, and by about 0.3 e at most, in perchlorates, where our DFT code's match a calculation with all the electrons."}, "notes": ["Sites are numbered by element in the order of the structure's list, and are given only where an element's atoms differ by 0.05 e or more.", "A Bader charge is not an oxidation state: in a salt it's usually smaller, and in an alloy it also counts how the atoms share the space.", "Our own script averages the atoms' charges, and gives any maximum of the density on a bond between two like atoms of a non-metal or metalloid to those atoms.", "The remaining notes are on the crystal's structure and ground state.", "In a crystal of molecules, the gap in r²SCAN+rVV10 was typically 35 to 45% narrower than by G₀W₀ in our tests."], "values": {"mean_charges_e": {"C": 0.02, "H": 0.04, "N": -0.54}, "charges_of_unlike_sites_e": {"C1": -0.01, "C2": 0.0, "C3": -0.04, "C4": -0.04, "C5": -0.02, "C6": 0.37, "C7": -0.02, "C8": -0.05, "H1": 0.05, "H2": 0.05, "H3": 0.02, "H4": 0.02, "H5": 0.04, "H6": 0.03, "H7": 0.03, "H8": 0.04, "H9": 0.07}, "mean_basin_volumes_Å3": {"C": 9.9, "H": 6.5, "N": 13.6}}, "structure": {"cell": {"a": 6.814, "b": 6.96, "c": 7.226, "alpha": 67.26, "beta": 74.44, "gamma": 79.53}, "sites": [["C", "2i", 0.058, 0.3692, 0.2396], ["C", "2i", 0.0816, 0.1874, 0.1917], ["C", "2i", 0.0809, 0.9361, 0.7366], ["C", "2i", 0.1283, 0.5802, 0.6414], ["C", "2i", 0.2317, 0.5032, 0.1671], ["C", "2i", 0.2659, 0.8854, 0.6166], ["C", "2i", 0.2799, 0.1262, 0.0688], ["C", "2i", 0.289, 0.7052, 0.5681], ["H", "2i", 0.0664, 0.077, 0.7714], ["H", "2i", 0.1461, 0.4399, 0.6045], ["H", "2i", 0.188, 0.6406, 0.2113], ["H", "2i", 0.271, -0.015, 0.0416], ["H", "2i", 0.2848, 0.5551, 0], ["H", "2i", 0.3241, 0.2498, 0.9194], ["H", "2i", 0.3626, 0.4156, 0.2334], ["H", "2i", 0.4038, 0.0965, 0.1489], ["H", "2i", 0.4312, 0.6679, 0.4723], ["N", "2i", 0.4163, 0.025, 0.5525]], "relaxed_in": "r²SCAN+rVV10", "starting_structure": "a measured one from the Crystallography Open Database"}, "ground_state": {"method": "r²SCAN+rVV10", "program": "our DFT code", "energy_above_hull_meV_per_atom": 156, "magnetic_order": "none"}, "notes_on_the_results": {"notes": ["The remaining notes are on the crystal's structure and ground state.", "Its volume ends 9% smaller and its cell's c ends 6% shorter than in the measured structure from which it began. The calculation leaves out thermal and zero-point expansion."]}, "run_times": {"this_property": ["Our DFT code, r²SCAN+rVV10 single point with Bader charges (36 atoms, 144 k-points): 17 s on 16 vCPUs (AMD EPYC)."]}}